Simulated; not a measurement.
{"formula": "LaPd8", "space_group": "I4/mmm", "property": "orbital make-up of the electronic states", "method": {"name": "r²SCAN, with Löwdin's projections of the states", "program": "our DFT code", "known_error": "In our tests on 61 crystals, our DFT code and VASP agreed within 0.05 eV on a centre and 1 point on a share nine times in ten, but another choice of orbitals often changes a share by 10 to 60% of itself, and typically moves a centre by 0.1 eV, or by 0.3 for an early metal's d and 0.7 for a metal's p."}, "notes": ["Our DFT code projects the states on free atoms' orbitals, made orthogonal by Löwdin's method, and our own script averages over energy, so counts and shares are approximate.", "A shell's centre is the mean energy of the middle 80% of its filled states, over all its element's atoms, and its marks are the means around their 10% and 90% points. Its count includes its share of the bonds, so a formally empty shell has one too.", "Energies are from the Fermi level, and states are counted down to −12 eV, or −17 for La 5d. A shell may have gaps between its marks, so its centre is a mean and needn't be a level. Weight in a distant band can pull a mark far out, and the centre too.", "Densities of states are of both spins, and are converged to about 5%, except beside narrow peaks and in dips. Those at the Fermi level are averaged over about 0.1 eV, so beside a steep edge they take in its tail.", "The rest of the states lies in shells that aren't named, such as most elements' outer s, or in no orbital, as between the atoms. Most metals' empty p shells aren't projected on, so their neighbours' counts and shares take in part of that weight.", "The d shell of La is wide enough to take in part of the neighbours' states, so its weight in the filled states and at the Fermi level can be too high.", "The f shell of La is empty in the free atom, so its count is mixed in from other states, and its weight in the filled states and at the Fermi level depends much on the projection."], "structure": {"cell": {"a": 8.586, "c": 4.032}, "sites": [["La", "2a", 0, 0, 0], ["Pd", "8h", 0.3265, 0.3265, 0], ["Pd", "8i", 0.3393, 0, 0]], "relaxed_in": "r²SCAN", "starting_structure": "a calculated one from the Alexandria database"}, "values": {"filled_shells": {"La 5d": {"electrons_per_atom": 2.1, "centre_eV": -2.85, "lower_mark_eV": -4.5, "upper_mark_eV": -0.9}, "La 4f": {"electrons_per_atom": 0.3, "centre_eV": -2.0, "lower_mark_eV": -3.8, "upper_mark_eV": -0.6}, "Pd 4d": {"electrons_per_atom": 9.3, "centre_eV": -2.31, "lower_mark_eV": -4.1, "upper_mark_eV": -0.6}}, "states_at_the_fermi_level_per_eV_per_atom": 0.96, "mean_states_per_eV_per_atom_in_ranges_from_the_fermi_level": {"−1.5 to 0 eV": 1.85, "−0.3 to 0 eV": 1.41, "0 to 0.3 eV": 0.56, "0 to 1.5 eV": 0.33}, "shares_at_the_fermi_level_percent": {"Pd 4d": 88, "La 5d": 2, "the rest": 10}, "states_at_the_fermi_level_per_eV_per_atom_of_its_element": {"La 5d": 0.16, "La 4f": 0.018, "Pd 4d": 0.95}}, "ground_state": {"method": "r²SCAN", "program": "our DFT code", "energy_above_hull_meV_per_atom": 49, "magnetic_order": "none"}, "notes_on_the_results": {"notes": ["Within 1.5 eV of the Fermi level the density of states, per eV and atom and averaged over about 0.1 eV, is highest (2.34) at −0.80 eV. Within 1.5 eV of the Fermi level it is lowest (0.23) at +1.30 eV."]}, "run_times": {"this_property": ["Our DFT code, r²SCAN single point with density of states (9 atoms, 10×10×10 k-mesh, 18×18×18 k-mesh for the density of states): 33 s on 16 vCPUs (AMD EPYC)."]}}